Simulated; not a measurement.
{"material": "amorphous La₀.₇Lu₀.₃O₁.₀₉N₀.₂₇ on 4H-SiC", "family": "amorphous insulators on GaN and silicon carbide", "design": {"channel": "4H-SiC", "host": "La", "guest": "Lu", "share": 0.3, "nitrogen": 0.2}, "what": "one cell of amorphous La₀.₇Lu₀.₃O₁.₀₉N₀.₂₇", "formula": "La28Lu12N10O45", "method": "Quenched from the melt with the learned potential PET-MAD, which also gave the vibrations, and relaxed with its cell in r²SCAN (our DFT code). The gap with vibrations is from one snapshot, so its difference from the gap at rest is noisy. A gap is at Γ. It passes over one filled level for every 20 anions, and up to as many empty ones that are spread over fewer than ten atoms. The optical permittivity is from r²SCAN in VASP.", "check_against_measurements": {"summary": "Barriers for holes were compared with 18 photoemission values from three groups, mostly of simple oxides on GaN. A change of insulator within one group's values was 0.63 eV off, against 1.03 eV for predicting no change, but among the metal oxides alone it was hardly better than predicting no change. Barriers for electrons failed the same check (1.6 eV off, no better than no change), and oxynitrides, the interface's own dipole and the other properties are unchecked.", "properties": {"barrier for holes": {"bar": "missed, with an error in a change of 0.63 eV, where 0.5 was allowed and predicting no change gives 1.03", "least_change_taken_as_resolved": "0.65 eV"}}, "failed": {"barrier for electrons": "an error in a change of 1.63 eV, against a bar of 0.50 and 1.60 for predicting no change"}}, "known_limit": "Against 12 measured cases on GaN and SiC, ten of this method's conduction edges were within about 0.8 eV, as often high as low. MgO's was about 3 eV too low, and that of an oxide of Al and Ti 1.5 eV too high. So a change in the barrier for electrons between insulators was no better than predicting none.", "caveats": ["By our own rule, a cell is partly crystallised if its cations' strongest Bragg peak is over half a perfect crystal's. Glassy ones have 0.15 to 0.4 of it, and some lie between.", "The hybrid's gaps of these glasses can miss those of real films by about 2 eV either way. Silica's is 9.9 eV against a measured 8.9 (Afanas'ev and Stesmans, 2000), and MgO's barriers on GaN are 2.3 eV for holes and 0.1 for electrons, against a measured 1.2 and 2.8 (Supardan and colleagues, 2019)."], "quench_ps": 13.8, "partly_crystallised": false, "density_g_cm3": 6.673, "optical_permittivity_zz": 4.492, "gap_ev": {"r2scan": 2.48, "hse06": 3.208, "dielectric_dependent_pbe0": 3.734, "dielectric_dependent_pbe0_with_vibrations": 3.607}, "cations": {"La": {"anions_around": 5.786, "median_bond_angstrom": 2.45}, "Lu": {"anions_around": 5.083, "median_bond_angstrom": 2.207}}, "largest_force_left_ev_angstrom": 0.045, "structure_from_learned_potential": {"lattice_angstrom": [[11.877, 0.0, 0.0], [0.0, 11.877, 0.0], [0.0, 0.0, 11.877]], "sites_fractional": [["La", 0.4337, 0.6359, 0.5827], ["O", 0.9673, 0.531, 0.499], ["La", 0.482, 0.8417, 0.0321], ["La", 0.9002, 0.3314, 0.0541], ["O", 0.1241, 0.7621, 0.4575], ["La", 0.9729, 0.0388, 0.0797], ["La", 0.058, 0.1627, 0.4666], ["O", 0.3635, 0.7736, 0.7064], ["O", 0.7875, 0.6029, 0.9588], ["Lu", 0.7598, 0.2995, 0.8105], ["O", 0.7363, 0.3973, 0.4261], ["O", 0.659, 0.9478, 0.499], ["O", 0.7636, 0.4762, 0.721], ["La", 0.4693, 0.2571, 0.1364], ["O", 0.4477, 0.2361, 0.4897], ["La", 0.2516, 0.8961, 0.5911], ["O", 0.1043, 0.9708, 0.9446], ["La", 0.5513, 0.3776, 0.6161], ["O", 0.5845, 0.85, 0.8616], ["N", 0.1328, 0.5444, 0.699], ["O", 0.8418, 0.157, 0.4248], ["Lu", 0.8366, 0.4071, 0.5706], ["O", 0.236, 0.0585, 0.4796], ["La", 0.6813, 0.0548, 0.1583], ["La", 0.538, 0.8994, 0.6695], ["Lu", 0.2223, 0.111, 0.9663], ["O", 0.44, 0.7211, 0.2216], ["La", 0.2813, 0.6925, 0.3413], ["N", 0.0795, 0.2112, 0.0269], ["N", 0.8463, 0.132, 0.8259], ["O", 0.5198, 0.4448, 0.1538], ["La", 0.8059, 0.0798, 0.6209], ["N", 0.3125, 0.2614, 0.2477], ["N", 0.4348, 0.2774, 0.73], ["La", 0.3709, 0.5684, 0.0842], ["O", 0.7926, 0.9042, 0.7153], ["N", 0.9668, 0.8405, 0.1789], ["N", 0.6101, 0.7152, 0.6267], ["Lu", 0.052, 0.6741, 0.5962], ["La", 0.6289, 0.6388, 0.8126], ["O", 0.1223, 0.8032, 0.7017], ["Lu", 0.312, 0.355, 0.8373], ["La", 0.9357, 0.5613, 0.8289], ["O", 0.2236, 0.1931, 0.7954], ["O", 0.8378, 0.9117, 0.9805], ["La", 0.2382, 0.6721, 0.8215], ["O", 0.3958, 0.8092, 0.4652], ["O", 0.3779, 0.0224, 0.6877], ["Lu", 0.3335, 0.3637, 0.4009], ["O", 0.9044, 0.7011, 0.6893], ["O", 0.9235, 0.3649, 0.8613], ["O", 0.2934, 0.509, 0.9224], ["La", 0.809, 0.7602, 0.0933], ["N", 0.094, 0.0847, 0.2657], ["O", 0.2154, 0.2917, 0.525], ["O", 0.8392, 0.1738, 0.1453], ["O", 0.0091, 0.0564, 0.6262], ["La", 0.6202, 0.5173, 0.3265], ["O", 0.194, 0.4993, 0.4084], ["La", 0.4685, 0.1229, 0.844], ["O", 0.6892, 0.3413, 0.9662], ["O", 0.4902, 0.5276, 0.7332], ["O", 0.7019, 0.6963, 0.3688], ["O", 0.3171, 0.7433, 0.9958], ["La", 0.3034, 0.0373, 0.2775], ["Lu", 0.6624, 0.492, 0.0481], ["N", 0.4648, 0.487, 0.4463], ["La", 0.1425, 0.7922, 0.0777], ["Lu", 0.1134, 0.4318, 0.562], ["O", 0.1779, 0.6201, 0.1856], ["La", 0.024, 0.2063, 0.7844], ["O", 0.3663, 0.2516, 0.97], ["La", 0.0293, 0.5339, 0.3033], ["La", 0.5602, 0.8307, 0.3412], ["Lu", 0.8165, 0.2866, 0.3015], ["O", 0.5183, 0.0273, 0.292], ["La", 0.7692, 0.7655, 0.5506], ["N", 0.9951, 0.3538, 0.2596], ["O", 0.7774, 0.456, 0.1808], ["O", 0.7239, 0.2672, 0.6314], ["O", 0.5469, 0.6323, 0.9987], ["O", 0.6403, 0.225, 0.2639], ["O", 0.985, 0.3089, 0.6041], ["Lu", 0.3258, 0.1777, 0.612], ["O", 0.2111, 0.8604, 0.2592], ["O", 0.3425, 0.0199, 0.0695], ["O", 0.0407, 0.714, 0.9176], ["La", 0.975, 0.8751, 0.8048], ["La", 0.6045, 0.138, 0.432], ["La", 0.0384, 0.9041, 0.3414], ["O", 0.651, 0.8588, 0.1554], ["Lu", 0.7208, 0.9913, 0.8668], ["O", 0.5998, 0.0667, 0.993], ["O", 0.6196, 0.0708, 0.7357], ["Lu", 0.1333, 0.251, 0.1972]]}, "structure_after_r2scan": {"lattice_angstrom": [[11.974, -0.555, -0.092], [-0.555, 11.938, -0.074], [-0.092, -0.074, 11.949]], "sites_fractional": [["La", 0.4184, 0.6153, 0.5756], ["O", 0.9866, 0.5243, 0.4878], ["La", 0.4944, 0.8098, 0.0249], ["La", 0.901, 0.3074, 0.0415], ["O", 0.1144, 0.7683, 0.4584], ["La", 0.9738, 0.032, 0.0786], ["La", 0.061, 0.1567, 0.4824], ["O", 0.366, 0.7562, 0.7072], ["O", 0.7767, 0.6189, 0.9365], ["Lu", 0.7624, 0.2959, 0.8046], ["O", 0.7873, 0.4047, 0.3956], ["O", 0.6489, 0.9463, 0.5048], ["O", 0.7683, 0.4671, 0.7064], ["La", 0.4539, 0.2652, 0.1469], ["O", 0.4104, 0.1979, 0.4433], ["La", 0.2581, 0.8806, 0.5891], ["O", 0.1089, 0.9892, 0.9425], ["La", 0.5774, 0.3912, 0.6218], ["O", 0.5898, 0.8285, 0.8549], ["N", 0.1166, 0.5514, 0.7004], ["O", 0.8602, 0.1371, 0.4323], ["Lu", 0.8527, 0.3993, 0.5614], ["O", 0.2151, 0.0434, 0.4962], ["La", 0.6525, 0.0517, 0.158], ["La", 0.5351, 0.8869, 0.6701], ["Lu", 0.2223, 0.1415, 0.9673], ["O", 0.4253, 0.6944, 0.23], ["La", 0.2541, 0.6903, 0.3366], ["N", 0.0806, 0.2203, 0.0271], ["N", 0.8463, 0.1434, 0.8407], ["O", 0.5426, 0.4498, 0.1554], ["La", 0.8031, 0.0775, 0.6223], ["N", 0.3087, 0.3507, 0.2273], ["N", 0.4577, 0.2648, 0.7084], ["La", 0.3694, 0.5413, 0.0968], ["O", 0.7914, 0.9051, 0.7183], ["N", 0.9644, 0.8455, 0.1779], ["N", 0.6031, 0.7067, 0.6216], ["Lu", 0.0438, 0.6747, 0.5951], ["La", 0.6228, 0.6423, 0.8084], ["O", 0.124, 0.8065, 0.7042], ["Lu", 0.3559, 0.3705, 0.8229], ["La", 0.9273, 0.5669, 0.8267], ["O", 0.2337, 0.215, 0.7927], ["O", 0.8439, 0.9059, 0.9728], ["La", 0.2353, 0.6637, 0.8285], ["O", 0.3905, 0.7898, 0.4683], ["O", 0.3829, 0.0205, 0.6802], ["Lu", 0.3426, 0.3721, 0.4071], ["O", 0.8978, 0.7025, 0.6796], ["O", 0.9269, 0.3732, 0.8555], ["O", 0.2954, 0.5013, 0.9239], ["La", 0.802, 0.7568, 0.0991], ["N", 0.0998, 0.1019, 0.2821], ["O", 0.2189, 0.2952, 0.5301], ["O", 0.8305, 0.1479, 0.1473], ["O", 0.9996, 0.0594, 0.6518], ["La", 0.6402, 0.5114, 0.3272], ["O", 0.257, 0.524, 0.4569], ["La", 0.4759, 0.123, 0.8356], ["O", 0.7049, 0.3453, 0.9631], ["O", 0.4705, 0.5078, 0.739], ["O", 0.7013, 0.6996, 0.3711], ["O", 0.31, 0.7376, 0.0099], ["La", 0.2964, 0.0512, 0.2997], ["Lu", 0.671, 0.4986, 0.0387], ["N", 0.4999, 0.464, 0.4598], ["La", 0.1337, 0.7842, 0.0818], ["Lu", 0.125, 0.4417, 0.5609], ["O", 0.1234, 0.6244, 0.1987], ["La", 0.0298, 0.2204, 0.7872], ["O", 0.4034, 0.2726, 0.9585], ["La", 0.9592, 0.5322, 0.2847], ["La", 0.5507, 0.8164, 0.3435], ["Lu", 0.8297, 0.2493, 0.3066], ["O", 0.5075, 0.008, 0.301], ["La", 0.7631, 0.7712, 0.5525], ["N", 0.9778, 0.3519, 0.232], ["O", 0.7906, 0.5449, 0.1678], ["O", 0.7282, 0.2591, 0.6132], ["O", 0.5449, 0.6243, 0.9977], ["O", 0.6461, 0.2154, 0.28], ["O", 0.9906, 0.3077, 0.6013], ["Lu", 0.3228, 0.1732, 0.6078], ["O", 0.2086, 0.8723, 0.2626], ["O", 0.3186, 0.1068, 0.1127], ["O", 0.0462, 0.714, 0.9155], ["La", 0.9824, 0.8841, 0.7987], ["La", 0.5824, 0.1296, 0.442], ["La", 0.0378, 0.9077, 0.3431], ["O", 0.6449, 0.854, 0.1612], ["Lu", 0.7252, 0.9857, 0.8711], ["O", 0.5822, 0.029, 0.9846], ["O", 0.6249, 0.0632, 0.7423], ["Lu", 0.133, 0.2686, 0.1998]]}, "run_times": ["r²SCAN and HSE06 on the channel's crystal in our DFT code (8 atoms): 8 s on 16 vCPUs (Intel Xeon).", "melt, quench and vibrations of the glass with PET-MAD, 6 runs (95 atoms): 1,279 to 1,989 s each on 4 vCPUs (AMD EPYC).", "r²SCAN relaxation of the glass in our DFT code, 6 runs (95 atoms): 435 to 1,860 s each on 16 vCPUs (Intel Xeon).", "levels of the glass in our DFT code, once with HSE06 and twice with dielectric-dependent PBE0, 6 runs (95 atoms): 845 to 1,136 s each on 16 vCPUs (Intel Xeon).", "melt and quench of the insulator on the channel with PET-MAD, 10 runs (264 atoms): 1,135 to 1,459 s each on 16 vCPUs (AMD EPYC).", "r²SCAN relaxation of the stack in our DFT code, 10 runs (360 atoms): 376 to 1,543 s each on 16 vCPUs (Intel Xeon)."]}